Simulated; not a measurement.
{"step": "Ir(MeCp)(cod)* → Ir(cyclo[CCH2CH2CHCHCH2CH2CH])(MeCp)* + H*", "covered_by": "CO*, 14 in the cell, or 7.7 a nm²", "abbreviations": {"MeCp": "methylcyclopentadienyl, C6H7", "cod": "1,5-cyclooctadiene, C8H12"}, "face": "Ir(211)", "about": "Part of a network of reactions for the thermal atomic layer deposition of Ir on itself. The slab was cut from the crystal at rev-vdW-DF2's lattice (a = 3.859 Å), and is 8.5 Å thick, with its lowest 50% of atoms held. It has (111) terraces three atoms wide, between (100) steps. In rev-vdW-DF2's tests of this slab with Cl, CO and an adatom, a finer k-mesh than the energies' moved an energy of adsorption by up to 0.008 eV (0.4%), a wider cell (where the site was the same) by 0.009 eV (0.5%), and more held layers by 0.02 eV (1.2%), where the percentages are of those energies' mean size.", "method": "Plane-wave PAW DFT in our DFT code. rev-vdW-DF2 made the structures and vibrations, from starts that learned potentials proposed, and r²SCAN+rVV10, optB88-vdW and RPBE are single points on those structures. optB88-vdW is close kin to rev-vdW-DF2, so their agreement shows little. RPBE has no dispersion, so it binds large fragments too weakly, to the slab and to each other. A star marks what is adsorbed. Energies are electronic, with no zero-point energy unless they say so. PET-MAD ran with D3 dispersion. The slab is Ir120, with its lowest 60 atoms held, in a cell of 1.82 nm² by 27.5 Å, with a dipole correction. Its k-mesh is 2×2 shifted for structures and 2×2 shifted for energies, which are extrapolated from a Gaussian smearing of 0.2 eV. Each energy had a search for lower electronic states. rev-vdW-DF2's also tested for a magnet, and the other methods have spin only where it found one. In a bond or a structure the slab's atoms are marked (s) and the layer's (l), and z is from the slab's highest atom under the layer alone. Atoms count as bonded within 1.22 times the sum of their covalent radii plus 0.1 Å, and hollows of different stacking aren't told apart. Wavenumbers are with the slab held still, so by the reduced mass the stretch of a bond to one of its atoms is too low, by up to about half where that atom is much the lighter. The layer is held still too, so the stretch of a heavy atom's bond to one of its light atoms can be several times too low. The layer's copies are spectators, and whatever the equation names is added to them. Every structure has that same count, which stay whole on the slab but are arranged anew, and its energy is taken against the layer alone, as its own search arranged it, which needn't be the lowest way. What is added can squeeze the spectators into the rest of a small cell, which can cost more than on a wide face at this coverage. Only a metal atom that is added, bare or in a complex, may bond to spectators, and not if one of its ligands is their like. Any other bond to one counts as another species, and so as another step. Whether such a layer would form, or last at a process's temperature, isn't tested here. Each reactant and product is at its lowest found, in a cell of its own with the whole layer. But Ir(MeCp)(cod)* was sought by landing the free molecule, so a lower form may lie behind a barrier. A path may pass through such a form, and the values still count from the given one.", "the_layer_alone_in_rev-vdW-DF2": {"copies_by_their_bonds": {"C to 1 Ir": 14}}, "search": "The learned potential PET-MAD began 18 scans and 40 guesses with the bonds half made, tried tops in 80 further arrangements of the spectators, and refined the lowest. DFT tried 3 of its lowest paths, and a lower one may exist. Moves between sites, of the spectators too, are taken to be faster than the step.", "known_errors": ["Against 15 barriers of small molecules on Ru, Rh, Ir and NiAl, derived from measurements (three are those of functionals that match molecular beams, one of them RPBE), the mean absolute error was 0.41 eV (46% of the mean size) in rev-vdW-DF2, 0.50 (55%) in r²SCAN+rVV10, 0.35 (39%) in optB88-vdW and 0.16 (18%) in RPBE. On average rev-vdW-DF2 put the 7 from the gas 0.56 eV (77%) too low, the 5 splittings on the surface 0.29 eV (31%) too low and the 3 recombinations 0.28 eV (22%) too high. In rev-vdW-DF2, 29 differences between them of over 0.2 eV (0.87 on average) were 58% off, and 86% had the right sign. So rev-vdW-DF2 missed our pass mark (0.2 eV and 25%, with differences under 50% off and 85% right in sign). RPBE met it. Trends between faces are barely tested. No measured case had a halogen, a precursor or a large ligand, or was on Mo or a silicide.", "In all 26 whole reactions that were checked against tabulated enthalpies (of metal halides, carbonyls and RuO₄), all four methods put the way from the gaseous precursor to the film too far uphill, by a mean 1.6 to 1.9 eV a molecule (47% to 57% of the mean size). Their spread doesn't show this error, and how it's shared among the steps is unknown.", "That check is of clean faces. Among spectators only two values were checked, water's binding among O on Ru and CO's barrier to burning among O on Rh (with 0.44 of a layer, against the measured 0.5), and the mean absolute error was 0.18 eV (20% of the mean size) in rev-vdW-DF2, 0.33 (37%) in r²SCAN+rVV10, 0.18 (21%) in optB88-vdW and 0.27 (30%) in RPBE. These are too few for a pass.", "A lower arrangement may exist. A fragment that is no step's reactant has seldom had such a start.", "Of 161 random states and tops on covered faces, a search twice as long from another seed found one lower by over 0.1 eV for 29 (18%), by 1.12 eV at most, and only a higher one for 25. It found one for 1 of the 2 that had none.", "In 14 random cases with no spin in the narrower cells, VASP's r²SCAN+rVV10 gave the saddles' heights over their two ends within 0.008 eV of this program's on average (1.0% of their mean size), and 0.04 eV at worst."], "outcome": "The top is a saddle that was converged on DFT's forces, with a negative curvature along its mode. DFT relaxations from its two sides gave the structures before and after it. Those could stop at 0.05 eV/Å, so either may be a shelf and no true minimum.", "top_above_the_reactants_eV": {"covered": {"rev-vdW-DF2": 1.09, "r²SCAN+rVV10": 0.77, "optB88-vdW": 1.29, "RPBE": 3.63, "range": "2.86 eV, 169% of their mean size (0.52 eV without RPBE)"}, "clean": {"rev-vdW-DF2": 0.33, "r²SCAN+rVV10": 0.28, "optB88-vdW": 0.44, "RPBE": 0.38}}, "top_above_the_free_molecule_eV": {"covered": {"rev-vdW-DF2": -0.28, "r²SCAN+rVV10": -1.09, "optB88-vdW": -0.12, "RPBE": 5.2, "range": "6.29 eV, 376% of their mean size (0.97 eV without RPBE)", "signs": "differ, but only by RPBE's"}, "clean": {"rev-vdW-DF2": -4.04, "r²SCAN+rVV10": -4.79, "optB88-vdW": -3.81, "RPBE": -0.75}}, "rise_of_the_top_from_the_clean_face_eV": {"rev-vdW-DF2": 3.76, "r²SCAN+rVV10": 3.71, "optB88-vdW": 3.69, "RPBE": 5.95, "range": "2.26 eV, 53% of their mean size (0.07 eV without RPBE)", "signs": "agree"}, "entrance": "PET-MAD pressed the molecule through the layer onto the slab and lifted it off in several ways, and DFT relaxed only the highest point of the lowest one or two, with the height of its centre held and springs that keep its bonds from stretching far, which can raise it. A point whose layer then moved by over 0.8 Å is passed over, so the easiest way in may be lower. It lay 4.6 Å from the slab, and at 0.65 eV against the free molecule in rev-vdW-DF2. It was still 1.5 Å above the layer there, so that energy probably comes from bending the molecule or rearranging the layer, which weren't told apart. It may be a real cost of getting ready to bind, or may be the search's. The layer moved by up to 0.4 Å in that relaxation, so a point further in may lie higher.", "rates": {"about": "By transition-state theory, at kT/h over the highest in free energy of the top and the two sides, with no tunnelling, diffusion or count of equivalent paths. Where two fragments meet, a constant is per site, and is to be multiplied by both coverages. The adsorbate's atoms vibrate harmonically on a rigid slab, with imaginary modes and those under 50 cm⁻¹ raised to that, which understates the entropy of what is loosely bound. They leave out the layer's own vibrations and the entropy of its arrangements. The products apart have no energy here, so no rise to them is counted.", "°C": [200, 300, 400], "forward": {"rev-vdW-DF2_zero_point_change_to_the_top_eV": -0.04, "rev-vdW-DF2_prefactor_over_the_top_at_300_°C_per_s": "7.1e+10", "log10_rate_constant_per_s": {"rev-vdW-DF2": [-0.3, 1.7, 3.0], "r²SCAN+rVV10": [3.2, 4.5, 5.4], "optB88-vdW": [-2.4, -0.1, 1.5], "RPBE": [-27.4, -20.7, -16.0], "range": [30.6, 25.2, 21.4], "range_without_RPBE": [5.6, 4.6, 3.9]}}, "from_the_gas": {"about": "Of an ideal gas that is trapped at every collision, and then either leaves or takes this step, on 15 sites a nm². It assumes a free way to where the path begins, which may be a ready hole in the layer, so the real chance may be orders of magnitude lower.", "collisions_per_site_and_s_at_10_Pa": [4100.0, 3800.0, 3500.0], "log10_chance_per_collision_if_the_way_in_is_free": {"rev-vdW-DF2": [-5.0, -5.5, -5.8], "r²SCAN+rVV10": [0.0, 0.0, -0.2], "optB88-vdW": [-6.7, -6.9, -7.0], "RPBE": [-63.4, -53.7, -46.9], "range": [63.4, 53.7, 46.7], "range_without_RPBE": [6.7, 6.9, 6.8]}}}, "in_rev-vdW-DF2": {"apart": {"Ir(MeCp)(cod)*": "C to 1 Ir (×4)"}, "along_the_path": {"before": {"eV_against_the_top_on_the_structures_mesh": -0.17, "parting_C25–H26_Å": 1.16, "bonded": "Ir to 3 Ir; C to 1 Ir (×5); H to 1 Ir"}, "top": {"eV_against_the_top_on_the_structures_mesh": 0.0, "parting_C25–H26_Å": 1.47, "bonded": "Ir to 3 Ir; C to 1 Ir (×5); H to 1 Ir"}, "after": {"eV_against_the_top_on_the_structures_mesh": -0.59, "parting_C25–H26_Å": 2.52, "bonded": "Ir to 3 Ir; C to 1 Ir (×5); H to 2 Ir"}}, "at_the_top": {"bonds_to_the_slab_Å": {"Ir1–Ir(s)": [2.78, 2.79, 2.86], "C6–Ir(s)": [2.28], "C9–Ir(s)": [2.12], "C11–Ir(s)": [2.16], "C13–Ir(s)": [2.21], "C25–Ir(s)": [2.07], "H26–Ir(s)": [1.69]}, "own_bonds_Å": {"C2–C6": 1.5, "Ir1–C7": 2.23, "C6–C7": 1.52, "C7–C9": 1.5, "C9–C11": 1.52, "C6–C13": 1.43, "C11–C13": 1.47, "Ir1–C15": 2.25, "Ir1–C17": 2.22, "C15–C17": 1.41, "C17–C19": 1.51, "C19–C22": 1.52, "Ir1–C25": 2.23, "C22–C25": 1.51, "Ir1–C27": 2.19, "C25–C27": 1.42, "C27–C29": 1.51, "C15–C32": 1.52, "C29–C32": 1.54}, "bader_charge_e": 0.37, "bader_charges_e": {"Ir1": 0.35, "C2": 0.04, "C6": -0.06, "C7": -0.08, "C9": -0.09, "C11": -0.11, "C13": -0.1, "C15": -0.07, "C17": -0.07, "C19": 0.04, "C22": 0.05, "C25": -0.22, "C27": -0.05, "C29": 0.04, "C32": 0.04}, "work_function_eV": {"the_layer_alone": 6.36, "with_it": 5.16}, "wavenumbers_cm-1": "818i 71 87 101 110 145 161 186 199 211 216 246 260 273 292 315 327 340 369 379 405 441 451 460 487 539 580 586 617 632 674 695 731 737 791 802 819 842 862 867 879 894 902 914 932 948 958 969 978 987 997 1020 1027 1043 1059 1074 1087 1136 1160 1167 1178 1208 1213 1219 1227 1241 1255 1265 1280 1307 1312 1328 1363 1365 1380 1383 1390 1437 1440 1445 1460 1463 1466 1744 2664 2912 2940 2942 2951 2961 2976 2981 2992 2996 3002 3038 3048 3079 3093 3113 3150 3163", "to_the_nearest_spectators_Å": ["H26–C(l) 2.04", "H16–O(l) 2.12", "H10–C(l) 2.20"], "structure_Å": "Ir1 0.00 0.00 1.14; C2 3.45 1.19 3.12; H3 2.96 2.14 2.89; H4 2.99 0.79 4.04; H5 4.50 1.39 3.35; C6 3.32 0.12 2.07; C7 2.00 -0.61 1.93; H8 1.73 -0.79 2.98; C9 2.38 -1.94 1.34; H10 1.68 -2.73 1.58; C11 3.82 -2.20 1.73; H12 4.03 -3.00 2.46; C13 4.35 -0.86 2.03; H14 5.31 -0.72 2.53; C15 0.06 0.89 3.21; H16 0.93 1.54 3.25; C17 -1.05 1.40 2.51; H18 -0.94 2.40 2.09; C19 -2.48 0.99 2.80; H20 -2.85 1.51 3.70; H21 -3.14 1.39 1.98; C22 -2.70 -0.52 2.88; H23 -3.73 -0.75 2.58; H24 -2.57 -0.89 3.91; C25 -1.71 -1.19 1.96; H26 -2.07 -2.41 1.23; C27 -0.47 -1.68 2.46; H28 -0.06 -2.55 1.95; C29 -0.13 -1.57 3.92; H30 0.82 -2.08 4.12; H31 -0.88 -2.13 4.50; C32 -0.06 -0.09 4.37; H33 -0.95 0.17 4.96; H34 0.80 0.06 5.04; Ir(s) 0.09 -0.94 -1.47; Ir(s) 1.92 0.85 -0.80; Ir(s) -2.12 -1.32 -0.07; Ir(s) 4.32 0.04 0.02; Ir(s) 2.50 -1.81 -0.78; Ir(s) 4.90 -2.67 -0.08; C(l) -1.66 -4.32 1.85; O(l) 1.22 3.43 2.31; C(l) 2.40 -4.74 1.07"}}, "notes": ["Ir(MeCp)(cod)* is bound differently on the clean face (Ir to 4 Ir; C to 1 Ir (×6)), so the two faces' values are of unlike states.", "In RPBE the reactant lies above the free molecule at this structure, so barriers and rates from that state mean little there."], "notes_on_the_results": {"doubts": ["Ir(MeCp)(cod)* on the clean face has a ring that lies on the slab, and holds its Ir by only one carbon, so it's well on the way to splitting."]}, "run_times": ["a search for a fragment's layers with the learned potential PET-MAD (196 atoms): 5,091 s on 16 vCPUs (AMD EPYC).", "anneals by molecular dynamics, and relaxations with a learned potential, and not DFT (148 atoms): 40 s on one shared H100.", "relaxations with a learned potential, and not DFT (148 atoms): 1 s on one shared H100.", "rev-vdW-DF2 relaxation of a slab in our DFT code, 4 runs (148 atoms): 504 to 1,521 s each on 16 vCPUs (AMD EPYC, Intel Xeon).", "rev-vdW-DF2 single point on a slab in our DFT code, with a search for lower electronic states, 4 runs (148 to 182 atoms): 121 to 638 s each on 16 vCPUs (AMD EPYC).", "a search for a fragment's poses with the learned potential PET-MAD (154 atoms): 2,899 s on 16 vCPUs (Intel Xeon).", "a search for a step's saddles with the learned potential PET-MAD, 2 runs (154 to 182 atoms): 1,664 to 6,624 s each on 16 vCPUs (AMD EPYC, Intel Xeon).", "a search for a fragment's poses among spectators with the learned potential PET-MAD (182 atoms): 2,889 s on 16 vCPUs (AMD EPYC).", "rev-vdW-DF2 search for a saddle and its ends in our DFT code, with the learned potential PET-MAD choosing the steps (182 atoms): 4,707 s on 16 vCPUs (Intel Xeon).", "r²SCAN+rVV10 single point on a slab in our DFT code, with a search for lower electronic states, 2 runs (148 to 182 atoms): 468 to 517 s each on 16 vCPUs (Intel Xeon).", "optB88-vdW single point on a slab in our DFT code, with a search for lower electronic states, 2 runs (148 to 182 atoms): 105 to 268 s each on 16 vCPUs (AMD EPYC, Intel Xeon).", "RPBE single point on a slab in our DFT code, with a search for lower electronic states, 2 runs (148 to 182 atoms): 102 to 198 s each on 16 vCPUs (AMD EPYC, Intel Xeon).", "rev-vdW-DF2 force constants of an adsorbate by finite differences in our DFT code, 6 runs (182 atoms): 2,287 to 4,420 s each on 16 vCPUs (AMD EPYC, Intel Xeon)."]}